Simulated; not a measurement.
{"formula": "SiBiP", "space_group": "P3m1", "property": "Seebeck coefficient against doping and temperature", "of": {"carriers": "electrons"}, "method": {"name": "Boltzmann equation at a constant relaxation time, on HSE06's bands with spin–orbit coupling, as our own script fitted them to its levels and r²SCAN's", "program": "The DFT code and BoltzTraP2 26.3.1", "known_error": "In our tests on five undoped semimetals at 300 K, it had the wrong sign in two, and missed the measured coefficients by 8 to 79 μV/K, while it gave another, Fe₂VAl, a false gap of about 1 eV. In later tests with the DFT code on ScAs and WSi₂, whose bands overlap by over 1 eV, it had the right signs, and missed their small coefficients by up to 7 μV/K. Our only test on a doped crystal whose bands overlap by over 0.1 eV in r²SCAN was Cu₃SbSe₄, which is really a semiconductor, and there it missed measured coefficients by up to 370 μV/K."}, "notes": ["Each mass is that of one parabolic band with as many electrons and the same conductivity or Seebeck coefficient. Those are of the electrons alone, and count the undoped crystal's own among them. The Seebeck mass is null where no such band was found.", "While one sign of carrier conducts, the coefficient depends on how the relaxation time changes with energy, and not on its length. The second set of values has scattering in proportion to the density of states, which in doped crystals missed measurements by more, nearly always falling short, and sometimes had the wrong sign. Among undoped semimetals it had the measured sign in CoSi, NbP, NbAs, TaAs and ScAs, but on r²SCAN's bands not in Fe₂VAl.", "Doping only moves the Fermi level in the static crystal's bands, which is crude at 10²¹ per cm³. Phonon drag and polarons are left out, and whether the crystal can be so doped or so heated isn't calculated."], "caution": "Some of these results are doubtful; see the notes after them.", "values": {"seebeck_coefficient_microvolt_per_K": null}, "structure": {"cell": {"a": 3.464, "c": 7.146}, "sites": [["Si", "1a", 0, 0, 0], ["Bi", "1a", 0, 0, 0.38], ["P", "1b", "1/3", "2/3", 0.855]], "relaxed_in": "r²SCAN+rVV10", "starting_structure": "a calculated one from the Alexandria database"}, "ground_state": {"method": "r²SCAN+rVV10", "program": "dft", "energy_above_hull_meV_per_atom": 46, "magnetic_order": "none"}, "notes_on_the_results": {"notes": ["The interpolation misses further points by about 23 meV and puts a band edge 66 meV beyond every calculated level, which is more than our check allows. So the figures are only a guide, and aren't counted as this crystal's values.", "The bands are r²SCAN's, corrected by a fit to HSE06's own levels at 144 k-points. Near the edges the fit misses a point that is left out of it by about 22 meV, on average.", "The bands have an overlap of 5.38 eV, against an overlap of 4.85 eV in r²SCAN with spin–orbit coupling. A narrow gap or an overlap can change much with the method, and these results with it.", "Within 0.3 eV of their bottom, the conduction bands have minima at a point near k = (0.33, 0.33, 0.15) (2 valleys, in one spin–orbit branch), at a point near k = (0.33, 0.33, 0.15) (2 valleys, in one spin–orbit branch) and at K (2 valleys, in one spin–orbit branch, 0.13 eV higher). Here k is in the reciprocal axes of the conventional cell. Valleys with a barrier of under 15 meV between them count as one. Where the coupling parts the spins, a valley that is named for a point may lie beside it.", "BoltzTraP2 interpolated the bands from 839 k-points that symmetry leaves distinct, and misses further points in and around the overlap by about 23 meV.", "If the real crystal has a gap, even HSE06 may leave it too narrow or closed, since the structure was relaxed without one, which can move the bonds that set it.", "The undoped crystal's own electrons and holes change the coefficient by 10 μV/K or more up to 10²¹ per cm³ at 300 K, up to 10²¹ at 600 K and up to 10²¹ at 900 K, and the second set's often at heavier doping and lower temperature too. Those values hang on the overlap, and on giving electrons and holes the same relaxation time.", "The undoped values hang on the overlap, and the coefficient above all on the assumption that electrons and holes have the same relaxation time.", "The values without an axis are for grains of all orientations side by side. It can conduct under 5% as well along c as it does at best, so the coefficient there is of little use, and a few carriers of the other sign can set it.", "The highest power factor is sought among the dopings of 10¹⁷ to 10²¹ per cm³ that give the coefficient the carriers' own sign, and leave the Fermi level within 0.5 eV of the overlap. At 300, 600 and 900 K it is still rising at one of those limits. At 300, 600 and 900 K its coefficient is under 100 μV/K in size, so the carriers' own conduction of heat would leave a poor thermoelectric.", "The remaining notes are on the crystal's structure and ground state.", "The crystal's relaxation began in space group P1 with 3 atoms in the primitive cell, and ended within 0.03 Å of the higher symmetry of space group P3m1."]}, "run_times": {"this_property": ["r²SCAN single point (3 atoms, 140 k-points): 9 s on 4 vCPUs (AMD EPYC).", "r²SCAN single point (3 atoms, 3,040 k-points): 20 s on 16 vCPUs (AMD EPYC).", "r²SCAN single point with band energies (3 atoms, 605 k-points, bands at 1,569 k-points): 14 s on 16 vCPUs (AMD EPYC).", "r²SCAN+SOC single point with band energies, 6 runs (3 atoms, 720 k-points): from 13 s (bands at 298 k-points) to 33 s (bands at 116 k-points) on 16 vCPUs, summing to 2.3 min.", "Gaussian-process model of a hybrid's correction to the bands, 5 runs: 1 to 2 s each on 4 vCPUs (AMD EPYC), summing to 8 s.", "HSE06+SOC single point with band energies, 4 runs (3 atoms, 108 k-points, light settings): from 33 s (bands at 20 k-points) to 1.7 min (bands at 28 k-points) on 16 vCPUs, summing to 3.5 min.", "BoltzTraP2, band interpolation and Boltzmann transport (3 atoms, 16 bands, 839 irreducible k-points): 35 s on 4 vCPUs (AMD EPYC).", "BoltzTraP2, band interpolation and search for valleys (3 atoms, 16 bands, 839 irreducible k-points): 19 s on 4 vCPUs (AMD EPYC).", "Together these used 1.8 vCPU-hours."]}}